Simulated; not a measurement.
{"material": "amorphous SiO₂/largely crystalline HfO₂ with an oxide layer of Tl, at 3.6×10¹⁴ cations/cm²", "family": "thinner and thicker dipole layers between amorphous silica and largely crystalline hafnia", "design": {"dopant": "Tl", "codopant": null, "share": 50, "cations": 4}, "added_cations_1e14_per_cm2": {"Tl": 3.63}, "method": "Learned potentials made this structure. NEP89 quenched the two films, and PET-MAD relaxed them, and then, with every mass set to 25 u, melted the middle of the stack at 5000 K, held it at 3200 K for 4.5 ps, cooled it to 1400 K in 9 ps and then to 100 K, and relaxed it. r²SCAN at 500 eV (PAW, Γ point, dipole correction) then relaxed it for up to 12 steps, towards 0.12 eV/Å. Atoms tagged 0 stayed where the potentials put them, and those tagged 2 moved as one body. The undoped stacks' and crystalline oxides' values were calculated beforehand in the DFT code, with the same PAW files. A threshold shift is the vacuum step of a blank, which is the same stack with a layer of HfO₂, less this stack's. The blank's layer has as many cations as this one. What HSE06 adds to the blank is taken from a blank with eight. No cell was tested for whether bonds still join the silica to the hafnia.", "check_against_measurements": "At this dose the method failed its check. With La, Al and Y, mean shifts from the blank were 0.165 V off, where predicting no shift gives 0.166, though the three came out in the measured order. From the stack with no layer, which wasn't the check's zero, they were 0.05 V off. The measured values were interpolated or scaled from other doses, and the other elements and quantities are unchecked at this one. No measured shift was compared for Tl.", "limits": "There is no silicon channel, gate metal or fixed charge, and the layer was put at the interface by hand. The potentials have no explicit long-range electrostatics. PET-MAD's energies favour large dipoles more than r²SCAN's do, so it probably exaggerates differences between layers. The slab's free faces can set its gap. The melt's height is fixed by an assumed volume for each oxide, which the added thickness mostly repeats.", "note": "This is one small glass. Its step scatters from glass to glass by 0.6 to 1.2 V, depending on the layer, so only the mean of many is a prediction. A state's shares are as the DFT code divides it among the atoms, and another division would give other shares.", "zero_of_the_shifts": "The blank only adds HfO₂ to HfO₂, which should shift nothing, yet its vacuum step lies 0.21 ± 0.05 V from that of the stack with no layer, for an unknown cause. So the zero of these shifts is unsure by about that much, and those from the blank were mostly more negative than the measured ones.", "threshold_shift_of_all_cells_V": {"mean": -0.675, "standard_error": 0.078, "cells": 127, "mean_from_the_stack_with_no_layer": -0.463}, "r2SCAN": {"vacuum_step_hafnia_less_silica_eV": -1.948, "slab_gap_eV": 3.051, "highest_filled_state_shares": {"O": 0.74, "Si": 0.04, "Hf": 0.0, "Tl": 0.22}, "lowest_empty_state_shares": {"O": 0.45, "Si": 0.0, "Hf": 0.5, "Tl": 0.05}, "threshold_shift_V": 0.759, "largest_force_left_eV_per_angstrom": 0.038, "dopants": {"Tl": {"effective_coordination_number": 2.79, "oxygen_bond_angstrom": 2.542, "share_of_its_oxygens_on_Si": 0.85, "share_of_its_oxygens_on_Hf": 0.31}}, "Si_O_Si_bridges": 45, "oxygens_on_one_Si": 6, "O_O_bonds": 0}, "structure_from_the_learned_potentials": {"cell_angstrom": [10.5, 10.5, 28.0], "elements": "O O Si O O O O O O O Si O O O Si Si O O Si Si O O Si Si O O Si O Si Si O Si Si Si Si Si O Si Si O Si O Si O O O O O Si O O O O O O Si O O O O O O O Si O O Si O O O O O O Hf Hf Hf O O O Hf O O O O O Hf O O O Hf Hf Hf O O O Hf O O O O O Hf O O O O O O O Hf O O O O Hf O Hf O O Hf Hf O O O Hf O O O O O Hf O Hf Hf Hf Hf O Hf O O O Hf O Hf Tl O O Tl Tl Tl", "tags": "101000101101001011110110100000111000111111111010111100001000001000010111221122212111221111121222212112122121221211111212211122222221111211122221111111", "positions_angstrom": [[7.704, 7.848, 12.569], [10.096, 2.97, 6.298], [1.1, 9.656, 11.382], [10.276, 7.886, 8.421], [8.275, 9.634, 7.777], [0.673, 5.413, 7.539], [0.128, 3.052, 11.166], [6.567, 9.819, 5.632], [1.145, 6.184, 9.93], [1.069, 0.612, 12.068], [7.968, 6.648, 6.646], [7.141, 2.603, 13.146], [10.433, 0.871, 7.842], [6.603, 4.826, 8.639], [6.413, 6.854, 12.224], [10.237, 1.318, 6.287], [4.615, 3.219, 13.394], [9.774, 1.956, 13.368], [8.25, 1.395, 13.466], [2.07, 5.344, 11.001], [8.426, 7.992, 5.791], [3.755, 1.56, 11.236], [6.0, 3.77, 12.731], [3.906, 7.888, 8.197], [3.386, 6.329, 11.193], [9.047, 0.356, 5.663], [1.273, 0.52, 8.673], [5.052, 3.951, 6.817], [8.095, 9.594, 6.165], [8.754, 8.41, 8.729], [5.928, 3.827, 11.096], [3.755, 7.876, 11.213], [3.205, 2.464, 10.07], [2.573, 0.771, 6.133], [4.541, 2.48, 7.268], [5.128, 10.182, 6.298], [2.487, 8.823, 11.773], [0.598, 2.152, 12.423], [8.616, 9.042, 11.869], [6.291, 5.418, 13.1], [6.887, 4.859, 10.226], [5.074, 7.862, 12.232], [3.193, 2.832, 14.199], [2.75, 4.0, 10.382], [1.349, 5.27, 12.41], [2.347, 10.496, 7.569], [8.094, 0.948, 15.03], [4.578, 6.407, 8.048], [9.269, 3.176, 10.224], [8.464, 1.828, 10.337], [6.561, 6.38, 10.692], [8.39, 4.504, 10.688], [7.896, 7.128, 8.216], [5.435, 1.147, 6.98], [3.135, 2.264, 6.472], [9.962, 4.317, 7.26], [8.14, 10.478, 12.548], [4.354, 2.448, 8.874], [2.32, 7.533, 7.958], [6.473, 6.124, 6.289], [8.878, 5.3, 6.536], [1.109, 0.936, 5.452], [4.114, 8.434, 9.725], [0.96, 6.769, 8.433], [9.624, 3.639, 8.707], [4.681, 8.892, 7.183], [5.628, 5.337, 7.44], [1.861, 1.832, 9.359], [3.78, 10.468, 5.374], [8.412, 8.888, 10.245], [1.859, 2.707, 13.267], [1.01, 9.858, 9.784], [5.69, 5.981, 20.616], [6.945, 2.479, 22.197], [8.694, 4.408, 17.319], [5.726, 2.473, 18.56], [8.413, 5.983, 20.802], [5.691, 2.48, 20.615], [5.653, 0.73, 22.572], [3.304, 7.769, 17.347], [5.651, 7.736, 22.571], [1.85, 7.808, 18.783], [1.833, 0.724, 18.655], [1.957, 2.464, 16.954], [0.398, 4.232, 22.564], [9.53, 7.731, 21.09], [7.402, 6.033, 16.918], [9.8, 7.745, 18.957], [7.042, 7.71, 18.796], [3.259, 0.816, 17.044], [8.569, 0.554, 16.925], [6.947, 9.478, 22.197], [7.031, 4.036, 18.362], [3.166, 2.482, 20.811], [5.694, 9.476, 20.614], [9.528, 4.231, 21.089], [0.399, 0.731, 22.564], [7.366, 9.327, 16.914], [8.415, 9.48, 20.803], [4.53, 4.28, 18.953], [7.018, 0.958, 18.162], [4.277, 7.734, 21.102], [4.546, 0.707, 18.917], [8.095, 7.729, 22.62], [2.84, 4.231, 22.624], [4.556, 7.762, 18.944], [5.652, 4.234, 22.572], [1.736, 4.231, 18.67], [8.092, 4.231, 22.616], [1.69, 9.48, 22.197], [9.754, 4.304, 18.962], [0.398, 7.731, 22.564], [4.569, 9.473, 16.952], [9.78, 0.688, 18.831], [5.911, 5.955, 18.432], [3.333, 1.364, 14.967], [0.617, 2.428, 18.442], [0.441, 5.975, 20.608], [9.892, 6.035, 16.974], [1.691, 5.979, 22.196], [6.947, 5.981, 22.197], [2.097, 9.472, 16.83], [4.536, 2.544, 17.011], [9.485, 2.555, 16.976], [9.528, 0.732, 21.091], [3.163, 9.484, 20.811], [2.839, 0.732, 22.626], [3.164, 5.983, 20.81], [0.438, 2.479, 20.609], [8.094, 0.73, 22.619], [4.279, 0.732, 21.102], [9.868, 9.408, 16.883], [8.498, 7.71, 17.408], [0.716, 9.533, 18.464], [5.919, 9.511, 18.412], [4.28, 4.234, 21.1], [3.015, 4.13, 15.161], [3.188, 4.27, 17.166], [4.566, 6.054, 16.991], [0.44, 9.476, 20.609], [8.411, 2.48, 20.803], [1.692, 2.481, 22.196], [2.838, 7.731, 22.624], [0.762, 6.038, 18.506], [6.433, 0.788, 9.938], [10.265, 8.888, 12.013], [2.11, 6.091, 16.976], [2.205, 6.441, 14.074], [4.771, 0.301, 12.951], [0.861, 9.84, 14.646]]}, "structure_after_r2SCAN": {"cell_angstrom": [10.5, 10.5, 28.0], "elements": "O O Si O O O O O O O Si O O O Si Si O O Si Si O O Si Si O O Si O Si Si O Si Si Si Si Si O Si Si O Si O Si O O O O O Si O O O O O O Si O O O O O O O Si O O Si O O O O O O Hf Hf Hf O O O Hf O O O O O Hf O O O Hf Hf Hf O O O Hf O O O O O Hf O O O O O O O Hf O O O O Hf O Hf O O Hf Hf O O O Hf O O O O O Hf O Hf Hf Hf Hf O Hf O O O Hf O Hf Tl O O Tl Tl Tl", "tags": "101000101101001011110110100000111000111111111010111100001000001000010111221122212111221111121222212112122121221211111212211122222221111211122221111111", "positions_angstrom": [[7.688, 7.956, 12.568], [10.096, 2.97, 6.298], [1.085, 9.738, 11.38], [10.276, 7.886, 8.421], [8.275, 9.634, 7.777], [0.673, 5.413, 7.539], [0.118, 3.163, 11.118], [6.567, 9.819, 5.632], [1.127, 6.201, 9.933], [1.057, 0.712, 12.042], [7.968, 6.648, 6.646], [7.07, 2.763, 13.066], [10.433, 0.871, 7.842], [6.603, 4.826, 8.639], [6.396, 6.98, 12.192], [10.237, 1.318, 6.287], [4.542, 3.456, 13.394], [9.728, 2.075, 13.292], [8.187, 1.555, 13.343], [2.091, 5.404, 10.99], [8.426, 7.992, 5.791], [3.776, 1.654, 11.267], [5.932, 3.93, 12.692], [3.906, 7.888, 8.197], [3.401, 6.41, 11.125], [9.047, 0.356, 5.663], [1.273, 0.52, 8.673], [5.052, 3.951, 6.817], [8.095, 9.594, 6.165], [8.754, 8.41, 8.729], [5.862, 3.989, 11.07], [3.744, 7.961, 11.181], [3.205, 2.505, 10.068], [2.573, 0.771, 6.133], [4.541, 2.48, 7.268], [5.128, 10.182, 6.298], [2.475, 8.902, 11.751], [0.57, 2.258, 12.368], [8.598, 9.138, 11.845], [6.282, 5.558, 13.082], [6.871, 4.968, 10.214], [5.055, 7.974, 12.205], [3.085, 3.141, 14.157], [2.746, 4.044, 10.379], [1.407, 5.394, 12.418], [2.347, 10.496, 7.569], [7.982, 1.198, 14.92], [4.578, 6.407, 8.048], [9.23, 3.272, 10.23], [8.387, 1.959, 10.444], [6.562, 6.501, 10.663], [8.378, 4.621, 10.67], [7.896, 7.128, 8.216], [5.435, 1.147, 6.98], [3.135, 2.264, 6.472], [9.962, 4.317, 7.26], [8.108, 10.578, 12.51], [4.354, 2.448, 8.874], [2.32, 7.533, 7.958], [6.473, 6.124, 6.289], [8.878, 5.3, 6.536], [1.109, 0.936, 5.452], [4.113, 8.503, 9.698], [0.96, 6.769, 8.433], [9.624, 3.639, 8.707], [4.681, 8.892, 7.183], [5.628, 5.337, 7.44], [1.871, 1.823, 9.383], [3.78, 10.468, 5.374], [8.412, 8.93, 10.234], [1.799, 2.875, 13.196], [0.975, 9.877, 9.785], [5.378, 6.497, 20.518], [6.633, 2.995, 22.1], [8.384, 4.905, 17.189], [5.444, 2.985, 18.475], [8.101, 6.499, 20.705], [5.379, 2.996, 20.518], [5.341, 1.246, 22.475], [3.003, 8.246, 17.253], [5.339, 8.252, 22.474], [1.549, 8.282, 18.688], [1.511, 1.234, 18.589], [1.653, 2.947, 16.856], [0.086, 4.748, 22.466], [9.217, 8.248, 20.993], [7.086, 6.541, 16.836], [9.495, 8.242, 18.872], [6.735, 8.209, 18.717], [2.976, 1.287, 17.005], [8.293, 1.024, 16.864], [6.635, 9.994, 22.1], [6.73, 4.543, 18.252], [2.853, 2.998, 20.714], [5.381, 9.993, 20.516], [9.216, 4.748, 20.992], [0.087, 1.247, 22.467], [7.069, 9.828, 16.859], [8.103, 9.997, 20.706], [4.218, 4.795, 18.858], [6.703, 1.465, 18.054], [3.965, 8.25, 21.004], [4.242, 1.213, 18.835], [7.782, 8.246, 22.523], [2.528, 4.748, 22.526], [4.246, 8.255, 18.849], [5.34, 4.75, 22.475], [1.424, 4.715, 18.573], [7.78, 4.748, 22.518], [1.378, 9.996, 22.1], [9.428, 4.82, 18.849], [0.086, 8.248, 22.467], [4.278, 9.954, 16.874], [9.467, 1.186, 18.746], [5.603, 6.456, 18.329], [3.197, 1.717, 14.985], [0.304, 2.93, 18.334], [0.129, 6.492, 20.51], [9.58, 6.535, 16.874], [1.379, 6.495, 22.098], [6.634, 6.498, 22.099], [1.803, 9.966, 16.78], [4.24, 3.049, 16.956], [9.168, 3.047, 16.88], [9.216, 1.248, 20.994], [2.851, 10.0, 20.714], [2.527, 1.248, 22.529], [2.851, 6.499, 20.712], [0.126, 2.996, 20.512], [7.782, 1.246, 22.521], [3.967, 1.248, 21.005], [9.577, 9.882, 16.822], [8.188, 8.203, 17.326], [0.424, 10.02, 18.391], [5.619, 10.014, 18.322], [3.967, 4.75, 21.003], [2.853, 4.486, 15.05], [2.89, 4.733, 17.07], [4.268, 6.549, 16.884], [0.128, 9.993, 20.512], [8.099, 2.997, 20.706], [1.38, 2.997, 22.098], [2.525, 8.248, 22.527], [0.449, 6.524, 18.399], [6.415, 0.818, 9.91], [10.243, 8.984, 12.018], [1.804, 6.557, 16.871], [2.151, 6.748, 13.979], [4.641, 0.437, 13.051], [0.516, 10.036, 14.618]]}, "run_times": ["melt and quench of 2 cells with the learned potential PET-MAD, 64 runs (150 atoms): 1,851 to 4,333 s each on 4 vCPUs (AMD EPYC, Intel Xeon).", "r²SCAN relaxation, 127 runs (150 atoms): 107 to 1,980 s each on 16 vCPUs (AMD EPYC, Intel Xeon).", "HSE06 single point, 4 runs (150 atoms): 478 to 861 s each on 16 vCPUs (AMD EPYC, Intel Xeon)."]}